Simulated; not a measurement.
{"formula": "MnFeZn2", "space_group": "Cmmm", "property": "orbital make-up of the electronic states", "method": {"name": "r²SCAN, with Löwdin's projections of the states", "program": "our DFT code", "known_error": "In our tests on 61 crystals, our DFT code and VASP agreed within 0.05 eV on a centre and 1 point on a share nine times in ten, but another choice of orbitals often changes a share by 10 to 60% of itself, and typically moves a centre by 0.1 eV, or by 0.3 for an early metal's d and 0.7 for a metal's p."}, "notes": ["Our DFT code projects the states on free atoms' orbitals, made orthogonal by Löwdin's method, and our own script averages over energy, so counts and shares are approximate.", "A shell's centre is the mean energy of the middle 80% of its filled states, over all its element's atoms, and its marks are the means around their 10% and 90% points. Its count includes its share of the bonds, so a formally empty shell has one too.", "In our tests against measurement (in arXiv:1505.05245 and arXiv:2007.11150), r²SCAN put the d states of Zn and Cd 1.6 to 3.2 eV too high.", "Energies are from the Fermi level, and states are counted down to −12 eV, or −17 for Zn 3d. A shell may have gaps between its marks, so its centre is a mean and needn't be a level. Weight in a distant band can pull a mark far out, and the centre too.", "Densities of states are of both spins, and are converged to about 5%, except beside narrow peaks and in dips. Those at the Fermi level are averaged over about 0.1 eV, so beside a steep edge they take in its tail.", "The rest of the states lies in shells that aren't named, such as most elements' outer s, or in no orbital, as between the atoms. Most metals' empty p shells aren't projected on, so their neighbours' counts and shares take in part of that weight.", "The remaining notes are on the crystal's structure and ground state.", "r²SCAN puts the magnetic metals Cr, Fe and Co too low in energy beside many of their compounds, so one that has been made can seem unstable, most of all where that element is among its competing phases.", "r²SCAN can give a metal moments that are too large, or that the real one lacks, and can choose the wrong order."], "values": {"filled_shells": {"Mn 3d": {"electrons_per_atom": 5.9, "centre_eV": -2.53, "lower_mark_eV": -4.4, "upper_mark_eV": -0.9}, "Fe 3d": {"electrons_per_atom": 6.9, "centre_eV": -2.43, "lower_mark_eV": -4.2, "upper_mark_eV": -0.7}, "Zn 3d": {"electrons_per_atom": 10.0, "centre_eV": -7.52, "lower_mark_eV": -8.0, "upper_mark_eV": -7.0}}, "states_at_the_fermi_level_per_eV_per_atom": 0.54, "mean_states_per_eV_per_atom_in_ranges_from_the_fermi_level": {"−1.5 to 0 eV": 0.67, "−0.3 to 0 eV": 0.62, "0 to 0.3 eV": 0.44, "0 to 1.5 eV": 0.53}, "shares_at_the_fermi_level_percent": {"Fe 3d": 38, "Mn 3d": 35, "Zn 3d": 1, "the rest": 26}, "states_at_the_fermi_level_per_eV_per_atom_of_its_element": {"Mn 3d": 0.76, "Fe 3d": 0.83, "Zn 3d": 0.012}}, "structure": {"cell": {"a": 5.242, "b": 7.551, "c": 2.643}, "sites": [["Mn", "2a", 0, 0, 0], ["Fe", "2b", 0.5, 0, 0], ["Zn", "4f", 0.25, 0.25, 0.5]], "relaxed_in": "r²SCAN", "starting_structure": "a calculated one from the Alexandria database"}, "ground_state": {"method": "r²SCAN", "program": "our DFT code", "energy_above_hull_meV_per_atom": 37, "magnetic_order": "ferromagnetic"}, "notes_on_the_results": {"notes": ["Within 1.5 eV of the Fermi level the density of states, per eV and atom and averaged over about 0.1 eV, is highest (0.84) at −1.25 eV. Within 1.5 eV of the Fermi level it is lowest (0.32) at +0.45 eV."]}, "run_times": {"this_property": ["Our DFT code, r²SCAN single point with density of states (4 atoms, 832 k-points, 5,625-point k-mesh for the density of states, spin-polarised): 21 s on 16 vCPUs (AMD EPYC)."]}}